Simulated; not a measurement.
{"formula": "Ti3Ta2Co2", "space_group": "C2/m", "property": "Bader charges", "method": {"name": "r²SCAN, with Bader's analysis of the density", "program": "our DFT code", "known_error": "In our tests on over 100 crystals, our DFT code's and VASP's mean charges of an element differed by 0.01 e in the median, and by about 0.3 e at most, in perchlorates, where our DFT code's match a calculation with all the electrons."}, "notes": ["Sites are numbered by element in the order of the structure's list, and are given only where an element's atoms differ by 0.05 e or more.", "A Bader charge is not an oxidation state: in a salt it's usually smaller, and in an alloy it also counts how the atoms share the space.", "Our own script averages the atoms' charges, and gives any maximum of the density on a bond between two like atoms of a non-metal or metalloid to those atoms.", "Electrons between the atoms, as in an electride, count as an atom's unless the density has a maximum there.", "The values leave out spin–orbit coupling.", "The remaining notes are on the crystal's structure and ground state.", "r²SCAN puts the magnetic metals Cr, Fe and Co too low in energy beside many of their compounds, so one that has been made can seem unstable, most of all where that element is among its competing phases.", "r²SCAN can give a metal moments that are too large, or that the real one lacks, and can choose the wrong order."], "caution": "The crystal's structure or ground state is in some doubt; see the notes after the results.", "values": {"mean_charges_e": {"Ti": 1.09, "Ta": 0.03, "Co": -1.66}, "charges_of_unlike_sites_e": {"Ti1": 1.18, "Ti2": 1.04}, "mean_basin_volumes_Å3": {"Ti": 11.2, "Ta": 19.5, "Co": 17.3}}, "structure": {"cell": {"a": 10.346, "b": 2.955, "c": 7.748, "beta": 115.08}, "sites": [["Ti", "2a", 0, 0, 0], ["Ti", "4i", 0.1101, 0, 0.4445], ["Ta", "4i", 0.3438, 0, 0.1733], ["Co", "4i", 0.3356, 0, 0.762]], "relaxed_in": "r²SCAN", "starting_structure": "a calculated one from the Alexandria database"}, "ground_state": {"method": "r²SCAN", "program": "our DFT code", "energy_above_hull_meV_per_atom": 100, "magnetic_order": "ferromagnetic", "kind_of_order_is_decided_in_this_method": false}, "notes_on_the_results": {"notes": ["The remaining notes are on the crystal's structure and ground state.", "The magnetic order is undecided, since the lowest states are too close to rank with confidence."]}, "run_times": {"this_property": ["Our DFT code, r²SCAN single point with Bader charges (7 atoms, 864 k-points, spin-polarised): 51 s on 16 vCPUs (AMD EPYC)."]}}